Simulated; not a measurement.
{"formula": "LiBC4N4", "space_group": "P-43m", "property": "elastic stiffness", "method": {"name": "r²SCAN, from the stresses under strains of about 1% with the atoms relaxed, at 0 K", "program": "dft", "known_error": "In our tests of r²SCAN on semiconductors and insulators without moments, the bulk modulus was typically 6% from the measured one (167 crystals), and the shear modulus 4%, mostly too high (57)."}, "notes": ["The constants are the independent ones, in Voigt's notation.", "The first three moduli are a polycrystal's, as Hill's means of Reuss's and Voigt's bounds, and they give the sound speeds and the Debye temperature. The hydrostatic bulk modulus is a single crystal's, in the limit of zero pressure. The minimum conductivity is Cahill's estimate of what vibrations alone would carry in the same solid fully disordered, at high temperature, and isn't the crystal's.", "An elastically stable crystal can still have unstable vibrations.", "The remaining notes are on the crystal's structure and ground state.", "The gap in r²SCAN is typically 20 to 30% too narrow, by our tests."], "structure": {"cell": {"a": 5.491}, "sites": [["Li", "1a", 0, 0, 0], ["B", "1b", 0.5, 0.5, 0.5], ["C", "4e", 0.3334, 0.3334, 0.3334], ["N", "4e", 0.2125, 0.2125, 0.2125]], "relaxed_in": "r²SCAN", "starting_structure": "a measured one from the Crystallography Open Database"}, "values": {"bulk_modulus_GPa": 30.0, "shear_modulus_GPa": 5.6, "young_modulus_GPa": 15.8, "poisson_ratio": 0.41, "elastically_stable": true, "elastic_constants_GPa": {"C11": 33.8, "C12": 28.1, "C44": 8.7}, "density_g_per_cm3": 1.22, "hydrostatic_bulk_modulus_GPa": 30.0, "bulk_modulus_bounds_GPa": [30.0, 30.0], "shear_modulus_bounds_GPa": [4.8, 6.4], "universal_anisotropy_index": 1.6, "bulk_over_shear_modulus": 5.36, "young_moduli_along_x_y_z_GPa": [8.3, 8.3, 8.3], "linear_compressibilities_along_x_y_z_per_TPa": [11.1, 11.1, 11.1], "longitudinal_sound_speed_km_per_s": 5.53, "transverse_sound_speed_km_per_s": 2.14, "mean_sound_speed_km_per_s": 2.43, "debye_temperature_K": 283, "minimum_lattice_thermal_conductivity_W_per_m_K": 0.84}, "measured": ["Measured: density 1.228 g/cm³ (cubic, calculated from X-ray cell)."], "ground_state": {"method": "r²SCAN", "program": "dft", "energy_above_hull_meV_per_atom": 442, "magnetic_order": "none"}, "run_times": {"this_property": ["r²SCAN relaxation in a fixed cell for the elastic constants, 3 runs (10 atoms, 108 k-points): from 9 s (2 steps) to 18 s (5 steps) on 4 vCPUs (Intel Xeon), summing to 44 s."]}}